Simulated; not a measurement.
{"formula": "NaY3SiS7", "space_group": "P6_3", "property": "surface energy and band edges", "of": {"face": "(2 0 -2 1)", "terminations": ["S, with 2 S at 0.21 Å beneath it as cut", "2 S, with Na at 0.22 Å beneath it as cut"]}, "method": {"name": "r²SCAN on a slab", "program": "dft"}, "notes": ["The cut breaks 14.0 Y–S (2.78 to 3.21 Å), 2.1 Na–S (2.68 to 2.70 Å) and 0.7 Si–S (2.14 Å) bonds per nm², for the two new faces together.", "The slab's two sides differ, so its energy and stress are their means, and any pair of numbers is in the order of the terminations.", "The slab is bare and stoichiometric. A learned potential (PET-OMat) chose its cut.", "The remaining notes are on the crystal's structure and ground state.", "The gap in r²SCAN is typically 20 to 30% too narrow, by our tests."], "caution": "Some of these results are doubtful; see the notes after them.", "structure": {"cell": {"a": 9.945, "c": 5.742}, "sites": [["Na", "2a", 0, 0, 0], ["Y", "6c", 0.1315, 0.3623, 0.2849], ["Si", "2b", "1/3", "2/3", 0.8727], ["S", "2b", "1/3", "2/3", 0.5055], ["S", "6c", 0.0971, 0.2612, 0.7472], ["S", "6c", 0.1087, 0.5853, 0.0223]], "relaxed_in": "r²SCAN", "starting_structure": "a measured one from the Crystallography Open Database", "slab": {"atoms": 120, "thickness_A": 17.2, "surface_cell": {"a": 9.94, "b": 15.19, "gamma": 70.9}}}, "values": {"mean_surface_energy_J_per_m2": null, "ionisation_energy_eV": null, "electron_affinity_eV": null}, "ground_state": {"method": "r²SCAN", "program": "dft", "energy_above_hull_meV_per_atom": 60, "magnetic_order": "none"}, "notes_on_the_results": {"notes": ["As cut, the slab has an electric field inside, from a polar cut or from charge that passes between its sides, and it wasn't relaxed. Another termination of this face needn't have one. Such a field tilts a slab's levels, and makes its energy depend on its thickness. So its figures are unreliable, and none is given as a value."], "on_the_method": {"known_error": "None applies, since it gives no value."}}, "run_times": {"this_property": ["The learned potential PET-OMat, first guess at the structure, which DFT may not use (24 atoms): 7 s on 4 vCPUs (Intel Xeon).", "The learned potential PET-OMat, screening and relaxations of candidate slabs, 5 runs (at most 128 atoms): from 55 s (1 face) to 8.6 min (13 faces) on 16 vCPUs (AMD EPYC), summing to 14 min.", "r²SCAN relaxation in a fixed cell, 4 runs (cell with vacuum): from 36 s (48 atoms, 6 k-points, 6 steps) to 89 s (120 atoms, 3 k-points, 6 steps) on 16 vCPUs (Intel Xeon), summing to 4.0 min.", "r²SCAN single point, 14 runs: from 21 s (72 atoms, 3 k-points, cell with vacuum) to 13 min (120 atoms, 24 k-points, cell with vacuum) on 16 vCPUs (Intel Xeon), summing to 33 min.", "r²SCAN single point, 5 runs (24 atoms): from 30 s (36 k-points) to 84 s (42 k-points) on 4 vCPUs (Intel Xeon), summing to 4.3 min.", "r²SCAN single point with band energies, 2 runs (bands at 18 k-points, cell with vacuum): 89 s (72 atoms, 12 k-points) and 6.4 min (120 atoms, 8 k-points) on 16 vCPUs (Intel Xeon).", "r²SCAN single point with band energies (24 atoms, 36 k-points, bands at 1 k-point): 34 s on 4 vCPUs (Intel Xeon).", "HSE06 single point with band energies (24 atoms, 36 k-points, bands at 3 k-points): 1.7 min on 16 vCPUs (Intel Xeon).", "HSE06 single point, 2 runs (cell with vacuum): 2.1 min (48 atoms, 6 k-points) and 4.0 min (72 atoms, 3 k-points) on 16 vCPUs (Intel Xeon).", "Together these used 18 vCPU-hours.", "These runs were for 6 cuts of its faces together."]}}